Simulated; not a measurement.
{"formula": "CoAl2Si2", "space_group": "C2/m", "property": "electric field gradients and quadrupole couplings", "method": {"name": "r²SCAN", "program": "dft", "known_error": "In our tests on 74 crystals, 83 quadrupole couplings of various elements lay typically 10% from the measured ones, and within 25% four times in five, though small ones can be far off."}, "notes": ["The gradients are for atoms at rest. Vzz is the tensor's principal value of largest size. A coupling is the size of eQVzz/h, for the isotope's tabulated quadrupole moment Q (Stone, IAEA, INDC(NDS)-0833, 2021). A site's number counts its element's sites in the structure's order.", "The remaining notes are on the crystal's structure and ground state.", "r²SCAN puts the magnetic metals Cr, Fe and Co too low in energy beside many of their compounds, so one that has been made can seem unstable, most of all where that element is among its competing phases."], "caution": "Some of these results are doubtful; see the notes after them.", "values": {"sites": {"Co": {"Vzz_1e21_V_per_m2": 1.78, "asymmetry": 0.03, "isotope": "59Co", "quadrupole_coupling_size_MHz": 18.1, "highest_NQR_line_MHz": 3.88}, "Al1": {"Vzz_1e21_V_per_m2": 3.24, "asymmetry": 0.93, "Vzz_axis": "at 87° to its shortest bond (to Co)", "isotope": "27Al", "quadrupole_coupling_size_MHz": 11.5, "highest_NQR_line_MHz": 3.08}, "Al2": {"Vzz_1e21_V_per_m2": 1.76, "asymmetry": 0.3, "Vzz_axis": "towards a neighbouring Si", "isotope": "27Al", "quadrupole_coupling_size_MHz": 6.23, "highest_NQR_line_MHz": 1.84}, "Si1": {"Vzz_1e21_V_per_m2": -3.26, "asymmetry": 0.35}, "Si2": {"Vzz_1e21_V_per_m2": 1.69, "asymmetry": 0.83}}}, "structure": {"cell": {"a": 8.423, "b": 3.675, "c": 9.063, "beta": 96.22}, "sites": [["Co", "4i", 0.1916, 0, 0.3148], ["Al", "4i", 0.0963, 0, 0.6924], ["Al", "4i", 0.4111, 0, 0.8432], ["Si", "4i", 0.2944, 0, 0.0931], ["Si", "4i", 0.3617, 0, 0.5362]], "relaxed_in": "r²SCAN", "starting_structure": "a calculated one from the Alexandria database"}, "ground_state": {"method": "r²SCAN", "program": "dft", "energy_above_hull_meV_per_atom": 75, "magnetic_order": "none"}, "notes_on_the_results": {"notes": ["By Löwdin's projections, Al1's p orbital along the axis of Vzz holds 0.55 electrons, and the two across it 0.73 each on average; Al2's p orbital along the axis of Vzz holds 0.61 electrons, and the two across it 0.71 each on average. These counts move charge from anions to cations, so they compare only between sites with like neighbours, and to about 0.03 electron. In our tests an imbalance of under 0.2 electron followed the gradient poorly.", "At Co, Si1 and Si2, a coarser mesh of k-points may change the gradient by up to a quarter, or by 0.04 × 10²¹ V/m² where it is small.", "Where the asymmetry is near 1, Vzz's sign and axis say little."]}, "run_times": {"this_property": ["r²SCAN single point with electric field gradients, 2 runs (10 atoms): 15 s (1,440 k-points) and 21 s (2,904 k-points) on 16 vCPUs (AMD EPYC).", "r²SCAN single point (10 atoms, 648 k-points): 9 s on 16 vCPUs (AMD EPYC).", "Together these used 12 vCPU-minutes."]}}